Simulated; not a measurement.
{"formula": "Ba8SrSb6", "space_group": "R-3", "property": "dielectric response", "method": {"name": "r²SCAN perturbation theory for the field, and r²SCAN+rVV10 finite displacements for the vibrations, at 0 K", "program": "dft", "known_error": "In our tests against measurements, in r²SCAN, electronic permittivities of main-group and closed-shell compounds were typically 4% too high (65 crystals), and static ones under 20 were 4% off (85, mostly measured at room temperature)."}, "notes": ["In our tests on crystals that have gaps under 1.5 eV and no Pb or Bi, the electronic permittivity was up to 40% off.", "The indices and the reflectance, at normal incidence, hold well below the gap and above the vibrations, and the polarisability is by Clausius and Mossotti's relation. A single permittivity is a mean over directions, and the single index and the reflectance follow from the mean electronic permittivity. The principal indices are listed lowest first, and the birefringence is their spread.", "Tensors have x along a and y in the plane of a and b, and a Born tensor is that of the atom at its site's listed position, with a row for each direction of the field. An element's sites are numbered in the structure's order.", "The listed frequencies are harmonic, at Γ and transverse, with each degenerate set given once. Stability away from Γ wasn't calculated.", "The values leave out spin–orbit coupling."], "caution": "Some of these results are doubtful; see the notes after them.", "structure": {"cell": {"a": 10.132, "c": 21.972}, "sites": [["Ba", "6c", 0, 0, 0.3337], ["Ba", "18f", 0.0012, 0.3323, 0.2324], ["Sr", "3a", 0, 0, 0], ["Sb", "18f", 0.0009, 0.3292, 0.0699]], "relaxed_in": "r²SCAN+rVV10", "starting_structure": "a calculated one from the Alexandria database"}, "values": {"static_permittivity": 17.3, "electronic_permittivity": 8.62, "ionic_permittivity": 8.71, "refractive_index": 2.94, "principal_refractive_indices": [2.882, 2.963, 2.963], "birefringence": 0.08, "reflectance_below_the_gap": 0.242, "electronic_polarisability_Å3_per_formula_unit": 112, "static_permittivity_tensor": [[17.7, 0, 0], [0, 17.7, 0], [0, 0, 16.5]], "electronic_permittivity_tensor": [[8.78, 0, 0], [0, 8.78, 0], [0, 0, 8.31]], "born_charges_e": [{"site": "Ba1", "mean": 2.68, "tensor": [[3.31, 0, 0], [0, 3.31, 0], [0, 0, 1.43]]}, {"site": "Ba2", "mean": 2.11, "tensor": [[1.89, 0.01, -0.02], [0.01, 1.93, 0.01], [-0.02, 0, 2.51]]}, {"site": "Sr", "mean": 2.37, "tensor": [[2.95, 0, 0], [0, 2.95, 0], [0, 0, 1.22]]}, {"site": "Sb", "mean": -3.4, "tensor": [[-3.54, -0.06, 0], [-0.06, -3.47, 0.04], [0, -0.01, -3.19]]}], "infrared_active_frequencies_cm-1": [42, 47, 64, 64, 70, 75, 83, 85, 89, 102, 110, 111, 113, 119], "permittivity_that_each_adds": [0.0, 0.02, 0.02, 0.28, 0.01, 2.86, 0.58, 0.11, 2.11, 0.13, 0.9, 0.0, 1.67, 0.0], "other_optical_frequencies_cm-1": [41, 44, 60, 61, 62, 69, 71, 82, 98, 99, 110, 111, 116, 118], "highest_polar_longitudinal_frequency_cm-1": 141}, "ground_state": {"method": "r²SCAN+rVV10", "program": "dft", "energy_above_hull_meV_per_atom": 35, "magnetic_order": "none"}, "notes_on_the_results": {"notes": ["The least direct gap is only 0.79 eV in r²SCAN+rVV10, whose gaps are usually too narrow, so the electronic permittivity and the figures that grow with it may be too large. In our tests r²SCAN's ε∞ was 7% above measurement in GaAs, but 29% in Cu₂O, whose band edge has d states.", "Of the 8.71 that the ions add to the mean permittivity, 2.86 comes from the vibration at 75 cm⁻¹ (kinetic energy 56% Ba, 30% Sr and 14% Sb), 2.11 from that at 89 cm⁻¹ (57% Sb, 23% Sr and 20% Ba) and 1.67 from that at 113 cm⁻¹ (54% Sb and 43% Ba). The lowest vibration that adds 0.1 or more is at 64 cm⁻¹ (77% Ba and 20% Sb), and adds 0.28. The polar vibrations' mean frequency, weighted by what each adds and taken over inverse squares, is 86 cm⁻¹.", "The lowest optical vibration's kinetic energy is 85% Ba and 15% Sb, and the highest one's 66% Sb and 34% Ba.", "The structure's symmetry forbids piezoelectricity.", "The remaining notes are on the crystal's structure and ground state.", "In r²SCAN+rVV10, a gap as narrow as this crystal's is often half the real one, or less."]}, "run_times": {"this_property": ["r²SCAN+rVV10 finite-difference Γ-point phonons with their ground state (15 atoms, 4×4×4 k-mesh): 6.2 min on 16 vCPUs (Intel Xeon).", "r²SCAN DFPT permittivity and Born charges with their ground state (15 atoms, 4×4×4 k-mesh, further k-points of its own for the field's response): 93 s on 16 vCPUs (AMD EPYC).", "Together these used 2.1 vCPU-hours."]}}